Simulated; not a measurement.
{"formula": "KNaPb2Cl6", "space_group": "R3", "property": "Bader charges", "method": {"name": "r²SCAN+rVV10, with Bader's analysis of the density", "program": "our DFT code", "known_error": "In our tests on over 100 crystals, our DFT code's and VASP's mean charges of an element differed by 0.01 e in the median, and by about 0.3 e at most, in perchlorates, where our DFT code's match a calculation with all the electrons."}, "notes": ["A Bader charge is not an oxidation state: in a salt it's usually smaller, and in an alloy it also counts how the atoms share the space.", "Our own script averages the atoms' charges, and gives any maximum of the density on a bond between two like atoms of a non-metal or metalloid to those atoms.", "The values leave out spin–orbit coupling.", "The remaining notes are on the crystal's structure and ground state.", "Without spin–orbit coupling, the gap in r²SCAN+rVV10 of a halide of Tl or Pb is typically about 10% too narrow.", "With spin–orbit coupling a gap in r²SCAN+rVV10 is usually too narrow, so it needn't be nearer the real one than the gap without."], "values": {"mean_charges_e": {"K": 0.86, "Na": 0.89, "Pb": 1.34, "Cl": -0.74}, "mean_basin_volumes_Å3": {"K": 20.9, "Na": 9.6, "Pb": 24.9, "Cl": 35.7}}, "structure": {"cell": {"a": 7.417, "c": 19.054}, "sites": [["K", "3a", 0, 0, 0], ["Na", "3a", 0, 0, 0.4883], ["Pb", "3a", 0, 0, 0.2836], ["Pb", "3a", 0, 0, 0.7908], ["Cl", "9b", -0.011, 0.3007, 0.8849], ["Cl", "9b", 0.037, 0.6374, 0.0529]], "relaxed_in": "r²SCAN+rVV10", "starting_structure": "a calculated one from the Alexandria database"}, "ground_state": {"method": "r²SCAN+rVV10", "program": "our DFT code", "energy_above_hull_meV_per_atom": 61, "magnetic_order": "none"}, "notes_on_the_results": {"notes": ["The basins leave out 3% of the cell, where the density is under 0.001 electrons per bohr³."]}, "run_times": {"this_property": ["Our DFT code, r²SCAN+rVV10 single point with Bader charges (10 atoms, 5×5×5 k-mesh): 56 s on 4 vCPUs (Intel Xeon)."]}}